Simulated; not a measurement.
{"formula": "Hf4NiN2", "space_group": "Cmcm", "property": "plasma frequency and Fermi velocity", "method": {"name": "r²SCAN", "program": "The DFT code and BoltzTraP2 26.3.1", "known_error": "In our tests on 28 metals, its plasma frequencies missed the measured ones by 13% in the median and were mostly too high, most of all in the magnets Fe and FeSn, at 1.7 and 2.6 times the measured."}, "notes": ["BoltzTraP2 interpolated the bands from 190 irreducible k-points. The sums over the Fermi surface are at 300 K, without spin–orbit coupling. The plasma frequency is Drude's, unscreened. All electrons are taken to have one mean free path λ, which isn't calculated. Correlations that make electrons heavier are left out."], "values": {"plasma_frequency_eV": 3.32, "rms_fermi_velocity_1e5_m_per_s": 3.55, "resistivity_times_mean_free_path_1e-16_ohm_m2": 16.6, "lowest_plasma_frequency_eV": 2.28, "highest_plasma_frequency_eV": 4.24, "resistivity_times_mean_free_path_along_best_axis_1e-16_ohm_m2": 10.5, "resistivity_times_mean_free_path_along_worst_axis_1e-16_ohm_m2": 33.4}, "structure": {"cell": {"a": 3.252, "b": 10.84, "c": 11.457}, "sites": [["Hf", "4a", 0, 0, 0], ["Hf", "4c", 0, 0.4322, 0.25], ["Hf", "8f", 0, 0.2672, 0.6119], ["Ni", "4c", 0, 0.1134, 0.25], ["N", "8f", 0, 0.3657, 0.0596]], "relaxed_in": "r²SCAN", "starting_structure": "a calculated one from the Alexandria database"}, "ground_state": {"method": "r²SCAN", "program": "dft", "energy_above_hull_meV_per_atom": 0, "magnetic_order": "none"}, "notes_on_the_results": {"notes": ["The plasma frequency is 4.24 eV along a, 3.14 along b and 2.28 along c, with a root mean square of 3.32. On their own k-mesh, these sums have 0.48 states per eV and atom at the Fermi level.", "The resistivity times λ is 10.5 × 10⁻¹⁶ Ω m² along a, 18.0 along b and 33.4 along c, with a harmonic mean of 16.6."]}, "run_times": {"this_property": ["r²SCAN single point with band energies, 3 runs (14 atoms, 240 k-points): from 15 s (bands at 90 k-points) to 37 s (bands at 320 k-points) on 16 vCPUs (AMD EPYC), summing to 72 s.", "BoltzTraP2, band interpolation and Boltzmann transport, 2 runs (14 atoms, 8 bands): 4 s (90 irreducible k-points) and 4 s (190 irreducible k-points) on 4 vCPUs.", "Together these used 20 vCPU-minutes."]}}